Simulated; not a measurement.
{"formula": "FeCr2Te4", "space_group": "C2/m", "property": "surface energy and work function", "of": {"face": "(0 0 1)", "terminations": ["Te, with Fe at 0.23 Å beneath it as cut", "Cr, with Te at 1.19 Å beneath it as cut"]}, "method": {"name": "r²SCAN on a slab", "program": "dft", "known_error": "In our r²SCAN tests on four faces of Fe and Ni, work functions were 0.25 to 1.0 eV too low, and Fe's mean surface energy matched measurement; other magnets' are untested."}, "notes": ["The slab was started in the crystal's magnetic order, and no other was tried at the face.", "The surface stress is rough: in our test on one face of a metal, it went from 0.8 to 1.9 N/m with the mesh and the thickness.", "The moments are sizes, for each element's outermost atoms, however deep those lie. Each is within a sphere whose radius is about 0.4 of its atom's shortest bond, so a change in that bond at the face changes the value by that alone.", "The cut breaks 10.5 Cr–Te (2.80 Å), 3.5 Fe–Cr (3.02 Å) and 3.5 Fe–Te (2.76 Å) bonds per nm², for the two new faces together.", "The slab's two sides differ, so its energy and stress are their means, and any pair of numbers is in the order of the terminations.", "The slab is bare and stoichiometric. A learned potential (PET-OMat) chose its cut and starting positions, from which r²SCAN relaxed it, with its middle held. A reconstruction may have been missed, and no other thickness was tried.", "The values leave out spin–orbit coupling.", "The remaining notes are on the crystal's structure and ground state.", "r²SCAN can give a metal moments that are too large, or that the real one lacks, and can choose the wrong order."], "values": {"mean_surface_energy_J_per_m2": 0.69, "work_function_eV": [5.18, 3.87], "mean_tensile_surface_stress_averaged_over_directions_N_per_m": 0.9, "outer_atoms_move_out_from_slab_middle_A": [{"Te": 0.09}, {"Cr": -0.36}], "moment_within_spheres_of_topmost_atoms_μB": [{"Fe": 3.15, "Cr": 3.37}, {"Fe": 3.27, "Cr": 3.65}], "their_moment_within_spheres_in_the_crystal_μB": [{"Fe": 3.24, "Cr": 3.28}, {"Fe": 3.24, "Cr": 3.28}]}, "structure": {"cell": {"a": 13.922, "b": 4.091, "c": 6.976, "beta": 120.53}, "sites": [["Fe", "2a", 0, 0, 0], ["Cr", "4i", 0.2518, 0, 0.2612], ["Te", "4i", 0.1256, 0, 0.4597], ["Te", "4i", 0.3718, 0, 0.0379]], "relaxed_in": "r²SCAN", "starting_structure": "a calculated one from the Materials Cloud three-dimensional crystals database, as copied in the data set Massive Atomic Diversity", "slab": {"atoms": 14, "thickness_A": 12.0, "surface_cell": {"a": 4.09, "b": 7.26, "gamma": 106.4}}}, "ground_state": {"method": "r²SCAN", "program": "dft", "energy_above_hull_meV_per_atom": 52, "magnetic_order": "ferromagnetic"}, "notes_on_the_results": {"notes": ["Another cut of this face gives 0.69 J/m², as the mean of its two sides."]}, "run_times": {"this_property": ["The learned potential PET-OMat, first guess at the structure, which DFT may not use (7 atoms): 14 s on 4 vCPUs (AMD EPYC).", "The learned potential PET-OMat, screening and relaxations of candidate slabs, 3 runs (at most 96 atoms): from 26 s (1 face) to 2.4 min (16 faces) on 16 vCPUs, summing to 3.4 min.", "r²SCAN relaxation in a fixed cell, 5 runs (spin-polarised, cell with vacuum): from 38 s (14 atoms, 45 k-points, 5 steps) to 4.3 min (28 atoms, 25 k-points, 6 steps) on 16 vCPUs (AMD EPYC), summing to 12 min.", "r²SCAN single point, 10 runs (spin-polarised): from 53 s (14 atoms, 112 k-points, cell with vacuum) to 4.5 min (28 atoms, 56 k-points, cell with vacuum) on 16 vCPUs (AMD EPYC), summing to 23 min.", "Together these used 10 vCPU-hours.", "These runs were for 5 cuts of its faces together."]}}